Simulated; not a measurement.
{"formula": "La5RuTe4", "space_group": "I4/m", "property": "optical response and colour of a metal", "method": {"name": "r²SCAN+rVV10", "program": "dft", "known_error": "In our tests on 21 metals, its reflectance near 633 nm missed the measured one by 4 percentage points in the median, but by 19 to 28 in copper, TiN and AuAl₂, and in an earlier test by 38 in VN."}, "notes": ["The spectrum is that of independent particles, without local fields or spin–orbit coupling. The free electrons' damping isn't calculated, but taken as 0.1 eV. The transitions between bands are smeared by 0.1 eV, and their lifetimes, which would smooth peaks and dips, are left out.", "A reflectance is a flat surface's at normal incidence, and the colour is that of its mirror reflection in daylight. They and ε are means over polarisations. The film is free-standing and has that mean ε, and the sunlight is AM1.5G. The sphere is far smaller than the wavelength, and a value for a range is a mean over photon energy. The dip is the lowest clear local minimum from 390 to 750 nm, and its place is only rough.", "r²SCAN+rVV10 misplaces the f levels of La, so the transitions from or to them are unreliable.", "The lowest plasmon is taken as the first energy at which ε₁ rises through zero with an ε₂ under 2, or under 5 if that zero is sharp. The strongest peak of energy loss can lie far higher. Over 8 eV ε₁ often grazes zero, so the plasmon can be many eV wide, and another zero could have counted. Its energy hasn't been tested against measurement."], "values": {"unscreened_plasma_energy_of_free_electrons_eV": 1.51, "least_unscreened_plasma_energy_over_polarisations_eV": 0.9, "polarisation_of_plasmon_and_onset": "across c", "lowest_plasmon_eV": 11.07, "interband_onset_eV": null, "reflectance_percent": {"450 nm": 35, "550 nm": 34, "633 nm": 30, "650 nm": 29}, "permittivity_at_633_nm": {"ε1": 10, "ε2": 5.4}, "dip_in_reflectance": {"wavelength_nm": 510, "reflectance_percent": 28}, "interband_ε2": {"0.5 eV": 15, "0.75 eV": 12, "1 eV": 8.6, "1.25 eV": 4.6, "1.5 eV": 4.3, "2 eV": 6.0, "3 eV": 10, "5 eV": 10}, "colour_CIELAB": {"L*": 64, "a*": 3, "b*": -2, "C*": 4}, "sunlight_absorbed_by_an_opaque_piece_percent": 67, "daylight_through_a_10_nm_film_percent": 49, "width_of_hyperbolic_range_eV": 0.0, "absorption_of_a_small_sphere_in_water_um2_per_um3": {"400 to 700 nm": 8.2, "700 to 1350 nm": 5.7}, "mean_interband_ε2_from_800_to_2500_nm": 8.4}, "structure": {"cell": {"a": 10.043, "c": 6.532}, "sites": [["La", "2a", 0, 0, 0], ["La", "8h", 0.2419, 0.4099, 0], ["Ru", "2b", 0, 0, 0.5], ["Te", "8h", 0.088, 0.6923, 0]], "relaxed_in": "r²SCAN+rVV10", "starting_structure": "a calculated one from the Alexandria database"}, "ground_state": {"method": "r²SCAN+rVV10", "program": "dft", "energy_above_hull_meV_per_atom": 15, "magnetic_order": "none"}, "notes_on_the_results": {"notes": ["The DFT code found the electrons' ground state again for the spectrum, with its own PAW datasets, at the structure that an earlier build had relaxed. The spectrum's ε₁ includes, at each photon energy, the part from the empty bands above those that are summed, and from the atoms' cores where their datasets allow that.", "The free electrons' plasma energy is 1.51 eV (1.7 across c and 0.9 along c). The plasmon is given for light polarised across c, where the crystal conducts best. That polarisation's ε₁ first rises through zero at 0.57 eV, but with an ε₂ of 16 that is too damped to count as a plasmon. The lowest zero that is sharp, or has little loss, is the plasmon at 11.07 eV.", "Up to 8 eV, the mean ε₂ of the transitions between bands has local peaks of 8.3 at 2.2 eV and 13 at 4.2 eV. For light polarised across c, the ε₂ of the transitions between bands is already over 1 at 0.3 eV, the lowest energy that is looked at, so no onset is given. A clear window, in which it stays under 1 just above the plasmon, is looked for only where the plasmon lies under 5 eV.", "At 633 nm, by axis, ε is 8.3 + 3.9i across c and 14 + 8.5i along c. Depending on the polarisation, it reflects 27% across c and 38% along c, a contrast of 11 points.", "Between 0.5 and 5 eV, a small sphere of it in water absorbs with its most prominent peak at 2.32 eV, where its cross-section for each volume is 12 μm² per μm³ and ε is 1.5 + 7.6i for the polarisation that absorbs most. By 5 eV that cross-section has risen further, to 50. The sphere's plasmon needs ε₁ near −3.5 and a small ε₂.", "From 5.41 eV to 6.11 eV, ε₁ is negative for one polarisation and positive for another, and that is the widest of several such stretches. But to count as hyperbolic it has to be larger in size than ε₂ in both, and no such range is 0.05 eV wide. Within that stretch it comes nearest at 5.68 eV, where ε is −1.8 + 6.8i across c and 1.5 + 7.5i along c.", "ε₁ only grazes zero at the plasmon of 11.07 eV, so a small change in ε₁ would remove that crossing. At energies just above the plasmon it stays under 0.01, and it turns negative again at 11.13 eV. Its widest positive stretch after that is from 13.53 eV to 20.86 eV."]}, "run_times": {"this_property": ["r²SCAN+rVV10 single point with independent-particle optics (10 atoms, 180 k-points, 153 empty bands, k·p interpolation between 90 of the k-points): 53 s on 16 vCPUs (Intel Xeon)."]}}